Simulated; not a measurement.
{"formula": "Ca2NiCu3Ge4", "space_group": "P-4m2", "property": "electric field gradients and quadrupole couplings", "method": {"name": "r²SCAN", "program": "our DFT code", "known_error": "In our tests on 74 crystals, 83 quadrupole couplings of various elements lay typically 10% from the measured ones, and within 25% four times in five, though small ones can be far off."}, "notes": ["The gradients are for atoms at rest. Vzz is the tensor's principal value of largest size. A coupling is the size of eQVzz/h, for the isotope's tabulated quadrupole moment Q (Stone, IAEA, INDC(NDS)-0833, 2021). A site's number counts its element's sites in the structure's order.", "The gradient at Ni is less sure than the known error says. In our repeats of gradients over 0.3 × 10²¹ V/m² that passed our other checks, our DFT code's and VASP's sizes differed by over a quarter at 17 of 48 sites of Ni and 12 of 44 of Ir, against 4% of all others."], "caution": "Some of these results are doubtful; see the notes after them.", "values": {"sites": {"Ca": {"Vzz_1e21_V_per_m2": 0.76, "asymmetry": 0.35, "isotope": "43Ca", "quadrupole_coupling_size_MHz": 0.754, "highest_NQR_line_MHz": 0.159}, "Ni": {"Vzz_1e21_V_per_m2": 0.21, "asymmetry": 0.0, "isotope": "61Ni", "quadrupole_coupling_size_MHz": 0.812, "highest_NQR_line_MHz": 0.406}, "Cu1": {"Vzz_1e21_V_per_m2": 1.22, "asymmetry": 0.0, "Vzz_axis": "along c", "isotope": "63Cu", "quadrupole_coupling_size_MHz": 6.5, "highest_NQR_line_MHz": 3.25}, "Cu2": {"Vzz_1e21_V_per_m2": -0.97, "asymmetry": 0.11, "Vzz_axis": "along c (towards a neighbouring Ge)", "isotope": "63Cu", "quadrupole_coupling_size_MHz": 5.14, "highest_NQR_line_MHz": 2.57}, "Ge1": {"Vzz_1e21_V_per_m2": -10.6, "asymmetry": 0.0, "isotope": "73Ge", "quadrupole_coupling_size_MHz": 50.2, "highest_NQR_line_MHz": 8.36}, "Ge2": {"Vzz_1e21_V_per_m2": -10.6, "asymmetry": 0.0, "isotope": "73Ge", "quadrupole_coupling_size_MHz": 50.2, "highest_NQR_line_MHz": 8.37}, "Ge3": {"Vzz_1e21_V_per_m2": -1.63, "asymmetry": 0.56, "isotope": "73Ge", "quadrupole_coupling_size_MHz": 7.74, "highest_NQR_line_MHz": 1.26}}}, "structure": {"cell": {"a": 4.116, "c": 10.037}, "sites": [["Ca", "2g", 0, 0.5, 0.2439], ["Ni", "1a", 0, 0, 0], ["Cu", "1b", 0.5, 0.5, 0], ["Cu", "2g", 0, 0.5, 0.6365], ["Ge", "1c", 0.5, 0.5, 0.5], ["Ge", "1d", 0, 0, 0.5], ["Ge", "2g", 0, 0.5, 0.8767]], "relaxed_in": "r²SCAN", "starting_structure": "a calculated one from the Alexandria database"}, "ground_state": {"method": "r²SCAN", "program": "our DFT code", "energy_above_hull_meV_per_atom": 53, "magnetic_order": "none"}, "notes_on_the_results": {"notes": ["By Löwdin's projections, Cu1's d orbitals hold 9.68 electrons, and dxy + dx²−y² − (dxz + dyz)/2 − dz² is −0.01, with z along the axis of Vzz; Cu2's d orbitals hold 9.69 electrons, and dxy + dx²−y² − (dxz + dyz)/2 − dz² is −0.01, with z along the axis of Vzz. These counts move charge from anions to cations, so they compare only between sites with like neighbours, and to about 0.03 electron. A positive imbalance makes Vzz more positive, but uneven p orbitals, which aren't counted, often outweigh it.", "At Ca, Ni, Ge1, Ge2 and Ge3, a coarser mesh of k-points may change the gradient by up to a quarter, or by 0.04 × 10²¹ V/m² where it is small."]}, "run_times": {"this_property": ["Our DFT code, r²SCAN single point with electric field gradients, 2 runs (10 atoms): 22 s (1,152 k-points) and 35 s (2,312 k-points) on 16 vCPUs (AMD EPYC).", "Our DFT code, r²SCAN single point (10 atoms, 576 k-points): 90 s on 4 vCPUs (AMD EPYC).", "Together these used 21 vCPU-minutes."]}}